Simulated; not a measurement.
{"formula": "NaPbO(AsO4)", "space_group": "C2/c", "property": "electric field gradients and quadrupole couplings", "method": {"name": "r²SCAN", "program": "dft", "known_error": "In our tests on 74 crystals, 83 quadrupole couplings of various elements lay typically 10% from the measured ones, and within 25% four times in five, though small ones can be far off."}, "notes": ["The gradients are for atoms at rest. Vzz is the tensor's principal value of largest size. A coupling is the size of eQVzz/h, for the isotope's tabulated quadrupole moment Q (Stone, IAEA, INDC(NDS)-0833, 2021). A site's number counts its element's sites in the structure's order.", "Spin–orbit coupling is left out, which can move the gradients at and beside Pb. In our tests it moved some heavy elements' by next to nothing, and Bi's in Bi₂Se₃ by over half.", "We haven't compared a gradient at Pb with measurement, so the known error doesn't cover it.", "The remaining notes are on the crystal's structure and ground state.", "The gap in r²SCAN is typically 20 to 30% too narrow, by our tests."], "caution": "Some of these results are doubtful; see the notes after them.", "structure": {"cell": {"a": 7.024, "b": 9.234, "c": 7.379, "beta": 113.8}, "sites": [["Na", "4e", 0, 0.338, 0.25], ["Pb", "4a", 0, 0, 0], ["As", "4e", 0, 0.6793, 0.25], ["O", "4e", 0, 0.0942, 0.25], ["O", "8f", 0.1184, 0.2162, 0.6368], ["O", "8f", 0.1698, 0.4326, 0.9214]], "relaxed_in": "r²SCAN", "starting_structure": "a calculated one from the Alexandria database"}, "values": {"sites": {"Na": {"Vzz_1e21_V_per_m2": 1.43, "asymmetry": 0.98, "isotope": "23Na", "quadrupole_coupling_size_MHz": 3.59, "highest_NQR_line_MHz": 2.06}, "Pb": {"Vzz_1e21_V_per_m2": -42.5, "asymmetry": 0.12}, "As": {"Vzz_1e21_V_per_m2": -1.77, "asymmetry": 0.42, "Vzz_axis": "along b", "isotope": "75As", "quadrupole_coupling_size_MHz": 13.3, "highest_NQR_line_MHz": 6.83}, "O1": {"Vzz_1e21_V_per_m2": 14.8, "asymmetry": 0.81, "isotope": "17O", "quadrupole_coupling_size_MHz": 9.19, "highest_NQR_line_MHz": 2.51}, "O2": {"Vzz_1e21_V_per_m2": 13.1, "asymmetry": 0.43, "isotope": "17O", "quadrupole_coupling_size_MHz": 8.11, "highest_NQR_line_MHz": 2.35}, "O3": {"Vzz_1e21_V_per_m2": 13.5, "asymmetry": 0.33, "isotope": "17O", "quadrupole_coupling_size_MHz": 8.37, "highest_NQR_line_MHz": 2.46}}}, "ground_state": {"method": "r²SCAN", "program": "dft", "energy_above_hull_meV_per_atom": 10, "magnetic_order": "none"}, "notes_on_the_results": {"notes": ["By Löwdin's projections, As's p orbital along the axis of Vzz holds 0.67 electrons, and the two across it 0.66 each on average. These counts move charge from anions to cations, so they compare only between sites with like neighbours, and to about 0.03 electron. In our tests an imbalance of under 0.2 electron followed the gradient poorly.", "Where the asymmetry is near 1, Vzz's sign and axis say little."]}, "run_times": {"this_property": ["r²SCAN single point with electric field gradients (16 atoms, 175 k-points): 4 s on 16 vCPUs (AMD EPYC).", "r²SCAN single point (16 atoms, 175 k-points): 12 s on 16 vCPUs (Intel Xeon).", "Together these used 4.3 vCPU-minutes."]}}